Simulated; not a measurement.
{"formula": "LaPt2GaAl", "space_group": "P4/nmm", "property": "orbital make-up of the electronic states", "method": {"name": "r²SCAN, with Löwdin's projections of the states", "program": "our DFT code", "known_error": "In our tests on 61 crystals, our DFT code and VASP agreed within 0.05 eV on a centre and 1 point on a share nine times in ten, but another choice of orbitals often changes a share by 10 to 60% of itself, and typically moves a centre by 0.1 eV, or by 0.3 for an early metal's d and 0.7 for a metal's p."}, "notes": ["Our DFT code projects the states on free atoms' orbitals, made orthogonal by Löwdin's method, and our own script averages over energy, so counts and shares are approximate.", "A shell's centre is the mean energy of the middle 80% of its filled states, over all its element's atoms, and its marks are the means around their 10% and 90% points. Its count includes its share of the bonds, so a formally empty shell has one too.", "Energies are from the Fermi level, and states are counted down to −12 eV, or −17 for La 5d, Ga 4s, Ga 4p and Al 3p. A shell may have gaps between its marks, so its centre is a mean and needn't be a level. Weight in a distant band can pull a mark far out, and the centre too.", "Densities of states are of both spins, and are converged to about 5%, except beside narrow peaks and in dips. Those at the Fermi level are averaged over about 0.1 eV, so beside a steep edge they take in its tail.", "The rest of the states lies in shells that aren't named, such as most elements' outer s, or in no orbital, as between the atoms. Most metals' empty p shells aren't projected on, so their neighbours' counts and shares take in part of that weight.", "The d shell of La is wide enough to take in part of the neighbours' states, so its weight in the filled states and at the Fermi level can be too high.", "The f shell of La is empty in the free atom, so its count is mixed in from other states, and its weight in the filled states and at the Fermi level depends much on the projection.", "These states are calculated without spin–orbit coupling, which would split Pt 5d."], "values": {"filled_shells": {"La 5d": {"electrons_per_atom": 2.0, "centre_eV": -2.77, "lower_mark_eV": -6.8, "upper_mark_eV": -0.2}, "La 4f": {"electrons_per_atom": 0.2, "centre_eV": -2.15, "lower_mark_eV": -5.0, "upper_mark_eV": -0.2}, "Pt 5d": {"electrons_per_atom": 9.0, "centre_eV": -3.69, "lower_mark_eV": -5.3, "upper_mark_eV": -2.3}, "Ga 4s": {"electrons_per_atom": 1.2, "centre_eV": -6.54, "lower_mark_eV": -9.0, "upper_mark_eV": -1.7}, "Ga 4p": {"electrons_per_atom": 2.1, "centre_eV": -3.17, "lower_mark_eV": -7.1, "upper_mark_eV": -0.3}, "Al 3p": {"electrons_per_atom": 2.1, "centre_eV": -3.34, "lower_mark_eV": -6.1, "upper_mark_eV": -0.5}}, "states_at_the_fermi_level_per_eV_per_atom": 0.62, "mean_states_per_eV_per_atom_in_ranges_from_the_fermi_level": {"−1.5 to 0 eV": 0.47, "−0.3 to 0 eV": 0.66, "0 to 0.3 eV": 0.6, "0 to 1.5 eV": 0.47}, "shares_at_the_fermi_level_percent": {"La 5d": 28, "Pt 5d": 19, "Al 3p": 19, "Ga 4p": 18, "La 4f": 3, "Ga 4s": 1, "the rest": 12}, "states_at_the_fermi_level_per_eV_per_atom_of_its_element": {"La 5d": 0.86, "La 4f": 0.098, "Pt 5d": 0.29, "Ga 4s": 0.036, "Ga 4p": 0.55, "Al 3p": 0.57}}, "structure": {"origin_choice": 2, "cell": {"a": 4.413, "c": 10.037}, "sites": [["La", "2c", 0.25, 0.25, 0.2534], ["Pt", "2a", 0.75, 0.25, 0], ["Pt", "2c", 0.25, 0.25, 0.6326], ["Ga", "2b", 0.75, 0.25, 0.5], ["Al", "2c", 0.25, 0.25, 0.8787]], "relaxed_in": "r²SCAN", "starting_structure": "a calculated one from the Open Quantum Materials Database"}, "ground_state": {"method": "r²SCAN", "program": "our DFT code", "energy_above_hull_meV_per_atom": 0, "magnetic_order": "none"}, "notes_on_the_results": {"notes": ["Within 1.5 eV of the Fermi level the density of states, per eV and atom and averaged over about 0.1 eV, is highest (0.69) at −0.25 eV. Within 1.5 eV of the Fermi level it is lowest (0.25) at −1.25 eV."]}, "run_times": {"this_property": ["Our DFT code, r²SCAN single point with density of states (10 atoms, 256 k-points, 1,575-point k-mesh for the density of states): 17 s on 16 vCPUs (AMD EPYC)."]}}